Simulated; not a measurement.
{"material": "perovskite BaTiO₃ with 2 La for Ba and 2 Ga for Ti in 8 formula units, with its cations in a quasi-random order, stress-free", "wanted": "its permittivity, soft modes and gap, as a capacitor's dielectric", "series": ["perovskite ATiO₃ with 2 La for A and 2 Ga for Ti in 8 formula units, with its cations in a quasi-random order, stress-free: A changes", "perovskite BaTiO₃ with 2 La for Ba and 2 M for Ti in 8 formula units, with its cations in a quasi-random order, stress-free: M changes", "perovskite BaTiO₃ with 2 La for Ba in 8 formula units, made neutral, with its cations in a quasi-random order, stress-free: what makes it neutral changes", "perovskite BaTiO₃ with n times 1 La for Ba and 1 Ga for Ti, with its cations in a quasi-random order, stress-free: the share changes"], "method": "Plane-wave PAW DFT in VASP 6.6.1 (a patched build, r10), at 0 K and without spin, in a neutral periodic cell, Ba₆La₂Ti₆Ga₂O₂₄. It has a cutoff of 600 eV, mostly the GW potentials, a correction for Pulay stress, and 8 k-points, moved a quarter of a step off Γ. Its cations' order is the one in that cell whose pair correlations are nearest to a random alloy's. The learned potential PET-MAD searched for distortions from 34 shaken starts, and PBEsol relaxed its lowest minimum. As the cell repeats, its added La and Ga atoms form endless rows of sites under 4 Å apart. Each functional relaxed the atoms and the lattice itself, and went on downhill wherever a vibration at Γ was unstable, alone or with a strain, whose stiffness was taken from the learned potential. So only distortions with this cell's period were tried. Force constants are by central differences: along all 117 directions in PBEsol, and along the soft and polar ones (14 in r²SCAN+rVV10 and 20 in the LDA) in the others, with PBEsol's between the rest. Optical permittivities and Born charges are by perturbation theory, which VASP doesn't have for meta-GGAs. So each permittivity that is labelled r²SCAN+rVV10 has that functional's structure and forces, but PBEsol's optical part and Born charges on that structure. For fields of 1 MV/cm, the atoms are relaxed at fixed strain under the field's forces on their zero-field Born charges, with the symmetry that the field leaves. Gaps are on a finer mesh through Γ. A hybrid's is for the r²SCAN+rVV10 structure, as PBEsol's gap there plus the hybrid's change from it on a coarse mesh. The dielectric-dependent hybrid is PBE0 with its share of exact exchange set to 1 over PBEsol's mean optical permittivity there. In r²SCAN+rVV10 the force on an atom of Ga has a numerical ripple as it crosses the real-space grid. That was measured by sliding the whole crystal rigidly, at one k-point, and taken off the force constants, though some of it remains in the structure and in the values in a field. ", "definitions": "Permittivities are relative and at fixed strain, for one domain with classical ions at 0 K, and have no part from moving walls, hopping defects or carriers. a, b and c are the conventional axes of the ideal perovskite structure, as this cell deforms them. Where it shears them, values along a, b and c are along the three perpendicular directions that lie nearest to them. A mean is a third of the trace. A numerical range is for every force constant being 0.1 eV/Å² stiffer or softer, and a permittivity is given as over a value where a direction that carries a dipole is too flat to resolve. The permittivity between two fields is the change in electric displacement over the change in field, each applied to the relaxed cell. An axis's soft mode is the lowest transverse vibration that gives at least a tenth of the ions' permittivity along it, or else the one that gives most. Where several give about a tenth, a slight change in the forces can change which that is. A negative frequency is an imaginary one. A polar distortion is one that allows a polarisation which the ions on their ideal sites wouldn't, and may be only a dopant's off-centring. Shifts are from the nearest ideal sites, less the anions' mean shift. Their polarisation has no part from the electrons, and includes that of the atoms that move around a dopant or vacancy, which isn't ferroelectricity. Space groups hold within 0.012 Å, and coordinations are Hoppe's effective ones. A cell's framework is the bonds of the cations on Ti's sites, up to 1.3 times each one's mean length. The cell counts as its phase while it keeps most of the ideal framework's bonds, gains few others, and keeps roughly its shape, so it may be tilted, distorted, or rebuilt around a dopant.", "known_errors": ["Against measurements, where the first method is judged by marks that were set beforehand. In these checks alone, a cell with any polar distortion counts as having a 1/ε of 0, since none of the measured crystals is ferroelectric.", "1/ε of titanates and KTaO₃ at room temperature, in r²SCAN+rVV10, PBEsol and the LDA: 5 values are off by a mean 46%, 61% and 32%, or with signs −43%, −61% and −12% (mark 20%). That misses. Scored again afterwards, with each polar cell's own permittivity: 5 values are off by a mean 36%, 42% and 32%, or with signs −33%, −41% and −12%.", "1/ε of rutile, titanates and BaZrO₃ under 50 K, in r²SCAN+rVV10, PBEsol and the LDA: 6 values are off by a mean 32%, 49% and 31%, or with signs −27%, −49% and −2.7% (mark 20%). That misses.", "1/ε between undoped oxides or their axes, in r²SCAN+rVV10, PBEsol and the LDA: 20 changes are off by 23%, 24% and 26% of their mean size (mark 50%); the sign is right in 20, 20 and 20 of 20 (mark 80%). That passes. Scored again afterwards, with each polar cell's own permittivity: 20 changes are off by 24%, 26% and 26% of their mean size; the sign is right in 20, 19 and 20 of 20.", "1/ε with doping or alloying, in rutile, perovskites and MgO, where Al in rutile has only a sign, in r²SCAN+rVV10, PBEsol and the LDA: 7 changes are off by 132%, 122% and 136% of their mean size (mark 50%); the sign is right in 8, 5 and 7 of 10 (mark 80%). That misses. Scored again afterwards, with each polar cell's own permittivity: 7 changes are off by 62%, 72% and 63% of their mean size; the sign is right in 8, 6 and 7 of 10.", "Whether a crystal, alloy or strained film is ferroelectric when cold, in r²SCAN+rVV10, PBEsol and the LDA: it's right in 17, 15 and 17 of 19 (mark 80%). That passes.", "SrTiO₃'s permittivity between ±1 MV/cm at room temperature, from a fit that is probably extrapolated, and which of two directions in rutile a field lowers more, in r²SCAN+rVV10, PBEsol and the LDA: 1 value is off by 39%, 54% and 17%, or with signs 39%, 54% and 17% (mark 30%); the sign is right in 1, 1 and 1 of 1 (mark 100%). That misses.", "Undoped oxides' soft modes at room temperature, in r²SCAN+rVV10, PBEsol and the LDA: 11 values are off by a mean 17%, 27% and 15%, or with signs −14%, −27% and −9% (mark 15%). That misses.", "Undoped oxides' lattice constants at room temperature, in r²SCAN+rVV10, PBEsol and the LDA: 12 values are off by a mean 0.2%, 0.3% and 1.2%, or with signs −0.2%, −0.3% and −1.2% (mark 0.5%). That passes.", "Undoped oxides' optical permittivity, which for the first method is PBEsol's on its structure, in r²SCAN+rVV10, PBEsol and the LDA: 7 values are off by a mean 15%, 16% and 15%, or with signs 15%, 16% and 15% (mark 10%). That misses.", "Undoped oxides' gaps, mostly optical ones, in HSE06, the dielectric-dependent hybrid, r²SCAN+rVV10, PBEsol and the LDA: 18 values are off by a mean 8%, 6%, 29%, 42% and 40%, or with signs −2.6%, 3.0%, −29%, −42% and −40% (mark 10%); 11 changes are off by 38%, 20%, 38%, 48% and 43% of their mean size (mark 50%); the sign is right in 10, 11, 10, 9 and 10 of 11 (mark 80%). That passes.", "A ferroelectric cell's permittivity is that of one frozen domain. So a dopant or strain that makes it more polar can lower it here, and yet raise it at room temperature, by bringing the Curie point nearer. No such permittivity has a check against measurements.", "A finer k-mesh moved a soft mode's force constant by up to 0.1 eV/Å² in rutile, anatase and SrTiO₃, which is about 3% of a permittivity of 100, and 30% of one of 1,000. Equivalent axes can differ by as much. Four cases were repeated whole on finer meshes, which moved their gaps by under 1%.", "In the first 63 repeats in Quantum ESPRESSO, with other potentials, PBEsol's 1/ε differed by a median 3%. Soft crystals differed more: KTaO₃'s permittivity was about 330 here and 2,500 there, and BaO's 109 and 75.", "A doped cell is one arrangement, and not an average over them. So the arrangement, and the cell's shape, can decide the sign of a change, and of a trend with the share.", "The learned potential slightly favours polar forms. Of the first 135 cells that were searched again from another seed, two ended lower, by 1 and 4 meV per formula unit. "], "doubts": ["Some of these results are doubtful; see the notes after them."], "static_permittivity_along_a_b_c": {"r²SCAN+rVV10": [224, 63.7, 63.7], "PBEsol": [264, 67.6, 67.6], "LDA": [388, 97.1, 97.1]}, "mean_static_permittivity": {"r²SCAN+rVV10": 117, "PBEsol": 133, "LDA": 194}, "principal_static_permittivities": {"r²SCAN+rVV10": [54.4, 69.9, 228], "PBEsol": [56.2, 75.5, 267], "LDA": [88.0, 103, 391]}, "optical_permittivity_along_a_b_c": {"PBEsol on the r²SCAN+rVV10 structure": [6.01, 5.9, 5.9], "PBEsol": [6.01, 5.89, 5.89], "LDA": [6.07, 5.99, 5.99]}, "along a (the most polarisable axis in PBEsol)": {"static_permittivity's_numerical_range": {"r²SCAN+rVV10": [203, 251], "PBEsol": [234, 303], "LDA": [325, 484]}, "permittivity_between_fields_of_±1_MV_per_cm": {"r²SCAN+rVV10": 183, "PBEsol": 192, "LDA": 167}, "polarisation_gained_in_each_field_uC_per_cm2": {"r²SCAN+rVV10": [22.76, 9.49], "PBEsol": [23.5, 10.39], "LDA": [11.37, 18.0]}, "energy_stored_in_each_field_J_per_cm3": {"r²SCAN+rVV10": [3.8, 3.86], "PBEsol": [4.08, 4.19], "LDA": [4.44, 4.76]}}, "soft_mode_along_a_b_c_per_cm": {"r²SCAN+rVV10": [75, 147, 147], "PBEsol": [65, 131, 131], "LDA": [58, 99, 99]}, "its_share_of_the_ions'_permittivity": {"r²SCAN+rVV10": [0.48, 0.14, 0.14], "PBEsol": [0.53, 0.11, 0.11], "LDA": [0.79, 0.11, 0.11]}, "the_cell's_lowest_and_highest_optical_vibration_per_cm": {"PBEsol": [65, 782]}, "gap_eV": {"r²SCAN+rVV10": 2.48, "PBEsol": 2.12, "LDA": 1.95, "HSE06": 3.61, "dielectric-dependent hybrid": 3.61}, "dielectric-dependent_hybrid's_share_of_exact_exchange": 0.168, "space_group": {"r²SCAN+rVV10": "Cm, with a polar distortion", "PBEsol": "Cm, with a polar distortion", "LDA": "Cm, with a polar distortion"}, "a_b_c_A": {"r²SCAN+rVV10": [3.954, 3.971, 3.971], "PBEsol": [3.942, 3.961, 3.961], "LDA": [3.911, 3.921, 3.921]}, "angles_deg": {"r²SCAN+rVV10": [90.1, 90.0, 90.0], "PBEsol": [90.1, 90.0, 90.0], "LDA": [90.1, 90.0, 90.0]}, "volume_per_formula_unit_A3": {"r²SCAN+rVV10": 62.36, "PBEsol": 61.86, "LDA": 60.13}, "mean_polar_shift_of_Ti_along_a_b_c_A": {"r²SCAN+rVV10": [-0.034, 0.058, -0.058], "PBEsol": [-0.033, 0.06, -0.06], "LDA": [0.016, 0.039, -0.039]}, "polarisation_of_the_ions'_shifts_by_formal_charges_uC_per_cm2": {"r²SCAN+rVV10": 12.1, "PBEsol": 13.0, "LDA": 8.7}, "mean_angle_at_the_anions_that_join_octahedra_deg": {"r²SCAN+rVV10": 174.5, "PBEsol": 174.3, "LDA": 175.4}, "what_explains_them_in_r²SCAN+rVV10": {"by_element": {"La": {"mean_bond_A": 2.7, "shortest_bond_A": 2.535, "coordination": 11.3, "largest_shift_A": 0.17, "mean_PBEsol_born_charge_along_a_b_c_e": [4.38, 4.19, 4.19]}, "Ba": {"mean_bond_A": 2.827, "shortest_bond_A": 2.759, "coordination": 11.9, "largest_shift_A": 0.06, "mean_PBEsol_born_charge_along_a_b_c_e": [2.8, 2.86, 2.86]}, "Ti": {"mean_bond_A": 1.96, "shortest_bond_A": 1.878, "coordination": 5.7, "largest_shift_A": 0.14, "mean_PBEsol_born_charge_along_a_b_c_e": [6.75, 6.27, 6.27]}, "Ga": {"mean_bond_A": 2.012, "shortest_bond_A": 1.98, "coordination": 6.0, "largest_shift_A": 0.04, "mean_PBEsol_born_charge_along_a_b_c_e": [3.49, 4.18, 4.18]}, "O": {"largest_shift_A": 0.12, "mean_PBEsol_born_charge_along_a_b_c_e": [-3.04, -2.98, -2.98]}}, "framework's_bonds": {"ideal": 48, "lost": 0, "new": 0}, "valence_edge": {"over_the_mean_potential_at_the_oxygen_cores_eV": 122.11, "elements'_shares": {"O": 0.98}}, "conduction_edge": {"over_the_mean_potential_at_the_oxygen_cores_eV": 124.59, "elements'_shares": {"Ti": 0.91, "O": 0.07}}}, "changes": {"from": "perovskite BaTiO₃, stress-free", "1000 over the mean static permittivity": {"r²SCAN+rVV10": -12.0, "PBEsol": -10.4, "LDA": -6.0, "methods_agree_on_the_sign": "yes"}, "the permittivity between fields of ±1 MV/cm along the most polarisable axis": {"r²SCAN+rVV10": 129.6, "PBEsol": 125.6, "LDA": -92.0, "methods_agree_on_the_sign": "no"}, "the gap, in eV": {"r²SCAN+rVV10": -0.27, "PBEsol": -0.2, "LDA": -0.18, "HSE06": -0.26, "dielectric-dependent hybrid": -0.27, "methods_agree_on_the_sign": "yes"}}, "r²SCAN+rVV10_structure": {"cell_A": [[7.908, -0.002, 0.002], [-0.002, 7.942, -0.007], [0.002, -0.007, 7.942]], "fractional_positions": {"La": "0.9975 0.0127 0.9873; 0.4975 0.0127 0.9873", "Ba": "0.9992 0.0045 0.5018; 0.9992 0.4982 0.9955; 0.9992 0.4977 0.5023; 0.4992 0.0045 0.5018; 0.4992 0.4982 0.9955; 0.4992 0.4977 0.5023", "Ti": "0.2480 0.2560 0.2501; 0.2447 0.7588 0.2412; 0.2480 0.7499 0.7440; 0.7480 0.2560 0.2501; 0.7447 0.7588 0.2412; 0.7480 0.7499 0.7440", "Ga": "0.2498 0.2509 0.7491; 0.7498 0.2509 0.7491", "O": "0.2506 0.2334 0.0044; 0.0013 0.2382 0.2401; 0.2524 0.9951 0.2423; 0.2501 0.2475 0.4942; 0.0001 0.2382 0.7618; 0.2506 0.9956 0.7666; 0.2524 0.7577 0.0049; 0.0034 0.7524 0.2476; 0.2511 0.4951 0.2476; 0.2511 0.7524 0.5049; 0.0013 0.7599 0.7618; 0.2501 0.5058 0.7525; 0.7506 0.2334 0.0044; 0.5013 0.2382 0.2401; 0.7524 0.9951 0.2423; 0.7501 0.2475 0.4942; 0.5001 0.2382 0.7618; 0.7506 0.9956 0.7666; 0.7524 0.7577 0.0049; 0.5034 0.7524 0.2476; 0.7511 0.4951 0.2476; 0.7511 0.7524 0.5049; 0.5013 0.7599 0.7618; 0.7501 0.5058 0.7525"}}, "notes_on_the_results": {"doubts": ["In r²SCAN+rVV10, PBEsol and the LDA a field of 1 MV/cm seems to switch the cell to another polarisation or form, which may even lie slightly lower, so the permittivity between the fields includes that jump, and may not be reversible.", "In r²SCAN+rVV10, PBEsol and the LDA the cell is polar, so its permittivity may be a frozen ferroelectric's, and far from that at room temperature."]}, "run_times": ["a search with the learned potential PET-MAD, 3 runs (20 to 40 atoms): 81 to 266 s each on 16 vCPUs (AMD EPYC).", "PBEsol relaxation in VASP, 2 runs (40 atoms): 440 to 516 s each on 32 vCPUs (AMD EPYC, Intel Xeon).", "PBEsol forces on displaced atoms in VASP, 4 runs (40 atoms): 1,712 to 2,296 s each on 32 vCPUs (AMD EPYC, Intel Xeon).", "r²SCAN+rVV10 relaxation in VASP, 2 runs (40 atoms): 1,214 to 2,735 s each on 32 vCPUs (AMD EPYC).", "PBEsol permittivity and Born charges by perturbation theory in VASP, 2 runs (40 atoms): 2,660 to 2,903 s each on 32 vCPUs (AMD EPYC).", "r²SCAN+rVV10 forces on displaced atoms in VASP, 3 runs (40 atoms): 1,156 to 1,522 s each on 32 vCPUs (AMD EPYC, Intel Xeon).", "r²SCAN+rVV10 forces on a crystal that slides across the grid in VASP, 3 runs (20 to 40 atoms): 327 to 1,042 s each on 16 vCPUs (AMD EPYC, Intel Xeon).", "r²SCAN+rVV10 relaxation under constant forces in VASP, 5 runs (40 atoms): 1,282 to 2,427 s each on 32 vCPUs (AMD EPYC, Intel Xeon).", "r²SCAN+rVV10 levels on a fine mesh in VASP (40 atoms): 1,327 s on 32 vCPUs (Intel Xeon).", "PBEsol relaxation under constant forces in VASP, 2 runs (40 atoms): 996 to 1,281 s each on 32 vCPUs (AMD EPYC).", "PBEsol levels on a fine mesh in VASP, 2 runs (40 atoms): 499 to 558 s each on 32 vCPUs (AMD EPYC, Intel Xeon).", "LDA relaxation in VASP (40 atoms): 1,082 s on 32 vCPUs (AMD EPYC).", "LDA forces on displaced atoms in VASP, 2 runs (40 atoms): 983 to 1,533 s each on 32 vCPUs (AMD EPYC, Intel Xeon).", "LDA permittivity and Born charges by perturbation theory in VASP (40 atoms): 3,724 s on 32 vCPUs (AMD EPYC).", "LDA relaxation under constant forces in VASP, 2 runs (40 atoms): 695 to 774 s each on 32 vCPUs (AMD EPYC, Intel Xeon).", "LDA levels on a fine mesh in VASP (40 atoms): 401 s on 32 vCPUs (Intel Xeon).", "HSE06 single point in VASP, 3 runs (20 to 40 atoms): 410 to 1,196 s each on 32 vCPUs (AMD EPYC).", "dielectric-dependent hybrid single point in VASP (40 atoms): 1,025 s on 32 vCPUs (AMD EPYC).", "PBEsol relaxation in VASP, 7 runs (20 atoms): 166 to 456 s each on 16 vCPUs (AMD EPYC, Intel Xeon).", "PBEsol forces on displaced atoms in VASP, 4 runs (20 atoms): 699 to 845 s each on 16 vCPUs (AMD EPYC).", "r²SCAN+rVV10 relaxation in VASP, 2 runs (20 atoms): 628 to 1,291 s each on 16 vCPUs (AMD EPYC).", "PBEsol permittivity and Born charges by perturbation theory in VASP, 2 runs (20 atoms): 640 to 1,120 s each on 16 vCPUs (AMD EPYC, Intel Xeon).", "r²SCAN+rVV10 forces on displaced atoms in VASP, 5 runs (20 atoms): 716 to 1,835 s each on 16 vCPUs (AMD EPYC).", "LDA relaxation in VASP, 2 runs (20 atoms): 128 to 174 s each on 16 vCPUs (AMD EPYC, Intel Xeon).", "LDA forces on displaced atoms in VASP, 3 runs (20 atoms): 175 to 547 s each on 16 vCPUs (AMD EPYC, Intel Xeon).", "PBEsol levels on a fine mesh in VASP, 2 runs (20 atoms): 291 to 323 s each on 16 vCPUs (AMD EPYC)."]}